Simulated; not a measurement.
{"fragment": "Hf(HI)NI3", "formula": "HfHNI4", "face": "HfN(100)", "about": "Part of a network of reactions for the thermal atomic layer deposition of HfN on itself. The slab was cut from the crystal at rev-vdW-DF2's lattice (a = 4.529 Å), and is 6.9 Å thick, with its lowest 50% of atoms held and Hf and N outermost. In rev-vdW-DF2 it had the lowest surface energy of 6 endings with the film's own formula, of 6 low-index faces that aren't polar, each in its smallest cell. In rev-vdW-DF2's tests of this slab with Cl, CO and an adatom, a finer k-mesh than the energies' moved an energy of adsorption by up to 0.02 eV (1.1%), a wider cell (where the site was the same) by 0.01 eV (0.6%), and more held layers by 0.07 eV (3.0%), where the percentages are of those energies' mean size. Its low work function can bring the program's warning of density in the vacuum, but 7.5 Å more vacuum moved the energies of NH₃, NH₂ and Br by at most 0.001 eV (0.1% of their binding). Vibrations are taken on a rigid slab, so by the reduced mass the stretch of a bond to one of its N, other than H's, can be a quarter or more too low.", "method": "Plane-wave PAW DFT. rev-vdW-DF2 made the structures and vibrations, from starts that learned potentials proposed, and r²SCAN+rVV10, optB88-vdW and RPBE are single points on those structures. optB88-vdW is close kin to rev-vdW-DF2, so their agreement shows little, and RPBE has no dispersion, so it binds large fragments too weakly. A star marks what is adsorbed. Each fragment is alone in its cell on a clean face, where a film that grows is crowded and rough. Energies are electronic, with no zero-point energy unless they say so. The slab is Hf40N40, with its lowest 40 atoms held, in a cell of 1.03 nm² by 27.5 Å, with a dipole correction. Its k-mesh is 2×2 shifted for structures and 3×3 for energies, which are extrapolated from a Gaussian smearing of 0.2 eV. Each energy had a search for lower electronic states. rev-vdW-DF2's also tested for a magnet, and the other methods have spin only where it found one. Free molecules and solids were relaxed in rev-vdW-DF2 too, in cells and meshes of their own, and each method has one cutoff for them and the slab. Atoms count as bonded within 1.22 times the sum of their covalent radii plus 0.1 Å, and hollows of different stacking aren't told apart. Wavenumbers are with the slab held still, so by the reduced mass the stretch of a bond to one of its atoms is too low, by up to about half where that atom is much the lighter.", "search": "The learned potential PET-MAD relaxed 112 starts, which were made by docking it at random sites. It then tried 96 changes to the lowest. Another learned potential relaxed 144 more starts. DFT relaxed 3 of the proposed structures.", "known_errors": ["Against 9 binding energies of H, O and small molecules on Ru, Rh and Ir, derived from measurements, the mean absolute error was 0.33 eV (29% of the mean size) in rev-vdW-DF2, 0.49 (43%) in r²SCAN+rVV10, 0.33 (29%) in optB88-vdW and 0.29 (25%) in RPBE. In rev-vdW-DF2, all of them were too strong. RPBE's error is mostly that of NH₃ and two alkanes, which it binds too weakly or not at all. In rev-vdW-DF2, 7 differences between them of over 0.2 eV (0.61 on average) were 25% off, and 100% had the right sign. So rev-vdW-DF2 missed our pass mark (0.2 eV and 25%, with differences under 50% off and 85% right in sign). Trends between faces are barely tested. No measured case had a halogen, a precursor or a large ligand, or was on Mo or a compound.", "In all 26 whole reactions that were checked against tabulated enthalpies (of metal halides, carbonyls and RuO₄), all four methods put the way from the gaseous precursor to the film too far uphill, by a mean 1.6 to 1.9 eV a molecule (47% to 57% of the mean size). Their spread doesn't show this error, and how it's shared among the steps is unknown.", "A random 75 early fragments were searched again, about three times as hard and from another seed. In rev-vdW-DF2 that found a state over 0.1 eV lower (3% of a mean formation energy) in 6 of them, by at most 0.8 eV. The larger ones among them had had about 50 to 65 starts on PET-MAD, where later ones have 112."], "first_starts_that_became_something_else_on_PET-MAD": {"HfNI4* + H*": 36, "Hf(NH)I4*": 11, "HfNI3* + HI*": 10, "Hf(NI)I3* + H*": 8, "others": 17}, "formation_energy_eV": {"reaction": "Hf(solid) + 4 HI(g) + NH3(g) → Hf(HI)NI3* + 3 H2(g)", "rev-vdW-DF2": -8.71, "r²SCAN+rVV10": -9.78, "optB88-vdW": -9.32, "RPBE": -6.6, "range": "3.18 eV, 37% of their mean size (1.07 eV without RPBE)", "signs": "agree"}, "in_rev-vdW-DF2": {"bonded": "Hf to 4 Hf and 1 N; I to 1 Hf (×3); N to 1 Hf", "bonds_to_the_slab_Å": {"Hf1–N(s)": [2.22], "Hf1–Hf(s)": [3.03, 3.33, 3.34, 3.47], "I4–Hf(s)": [2.95], "I5–Hf(s)": [2.95], "I6–Hf(s)": [2.98], "N7–Hf(s)": [1.98]}, "own_bonds_Å": {"Hf1–I2": 3.16, "I2–H3": 1.65, "Hf1–I4": 2.92, "Hf1–I5": 2.92, "Hf1–I6": 3.12, "Hf1–N7": 1.9}, "bader_charge_e": -1.35, "bader_charges_e": {"Hf1": 1.86, "I2": 0.1, "H3": -0.08, "I4": -0.59, "I5": -0.59, "I6": -0.64, "N7": -1.41}, "work_function_eV": {"clean": 2.87, "with_it": 3.71}, "d_band_centre_of_the_bonded_atoms_when_clean_eV": 1.44, "largest_move_of_a_slab_atom_Å": 0.36, "wavenumbers_cm-1": "20 28 31 40 55 58 60 71 93 98 100 106 114 145 151 209 269 386 612 731 2096", "poses_and_their_eV_above_it_on_the_structures_mesh": [["Hf to 4 Hf and 1 N; I to 1 Hf (×3); N to 1 Hf", 0.0], ["Hf to 4 Hf and 1 N; I to 1 Hf (×3); N to 1 Hf", 0.02]], "structure_Å": "Hf1 0.00 0.00 2.34; I2 -1.24 0.62 5.18; H3 -0.44 0.22 6.57; I4 1.47 2.46 2.87; I5 -1.08 -2.66 2.86; I6 2.75 -1.37 2.90; N7 -1.69 0.85 2.18; Hf(s) 2.27 -1.14 -0.03; Hf(s) -0.85 -2.18 -0.04; Hf(s) 1.23 1.98 -0.04; Hf(s) -1.92 0.96 0.21; N(s) 0.18 -0.10 0.13"}, "run_times": ["a search for a fragment's poses with the learned potential PET-MAD (87 atoms): 814 s on 16 vCPUs (Intel Xeon).", "relaxations with a learned potential, and not DFT (87 atoms): 25 s on one shared H100.", "rev-vdW-DF2 relaxation of a slab, 4 runs (80 to 87 atoms): 41 to 429 s each on 16 vCPUs (AMD EPYC).", "rev-vdW-DF2 single point on a slab, with a search for lower electronic states, 3 runs (80 to 87 atoms): 36 to 578 s each on 16 vCPUs (AMD EPYC).", "r²SCAN+rVV10 single point on a slab, with a search for lower electronic states, 2 runs (80 to 87 atoms): 328 to 345 s each on 16 vCPUs (Intel Xeon).", "optB88-vdW single point on a slab, with a search for lower electronic states, 2 runs (80 to 87 atoms): 71 to 99 s each on 16 vCPUs (AMD EPYC, Intel Xeon).", "RPBE single point on a slab, with a search for lower electronic states, 2 runs (80 to 87 atoms): 116 to 283 s each on 16 vCPUs (Intel Xeon).", "rev-vdW-DF2 force constants of an adsorbate by finite differences in the DFT code, 2 runs (87 atoms): 789 to 1,081 s each on 16 vCPUs (Intel Xeon)."]}